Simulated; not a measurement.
{"formula": "HfV2O7", "space_group": "Pa-3", "property": "point defect", "of": {"defect": "Nb on Hf's site"}, "method": {"name": "HSE06 supercell at one k-point, with the atoms held where r²SCAN left them after a search in PBEsol, and corrected for its size", "program": "VASP 6.6.1, with our DFT code for the band gap and the permittivities, and pydefect 0.10.1 for the correction", "known_error": "Twenty donors' levels were 0.13 eV from measured ones on average, but the eight deeper than 0.1 eV were 0.3 off and the worst 1.2."}, "notes": ["Where Nb has a partly filled d or f shell, its levels are less sure, since its structures and spins come from semilocal functionals, and a hybrid too can misplace such a shell.", "Only the nearest neighbours are listed, so longer bonds may be left out.", "In such a compound of V, HSE06's gap may be too wide as well as too narrow, and the levels' depths err with it.", "The remaining notes are on the crystal's structure and ground state.", "In our tests on thirteen oxides of pentavalent V, the gap in r²SCAN was from 13% narrower than the measured one to 30% wider, and more often wider."], "caution": "Some of these results are doubtful; see the notes after them.", "values": {"host_band_gap_eV": 4.14, "stable_charges": [1, 0], "transition_levels": [{"charges": "+1/0", "above_valence_band_eV": 3.27, "below_conduction_band_eV": 0.87}]}, "structure": {"cell": {"a": 8.874}, "sites": [["Hf", "4a", 0, 0, 0], ["V", "8c", 0.3854, 0.3854, 0.3854], ["O", "4b", 0.5, 0.5, 0.5], ["O", "24d", 0.0634, 0.7039, 0.4078]], "relaxed_in": "r²SCAN", "starting_structure": "a calculated one from the Materials Project"}, "ground_state": {"method": "r²SCAN", "program": "our DFT code", "energy_above_hull_meV_per_atom": 0, "magnetic_order": "none"}, "notes_on_the_results": {"notes": ["Charges from +1 to −3 were calculated, in a supercell of 80 atoms whose images lie 12.6 Å apart. There, at one mean-value k-point, away from Γ, VASP relaxed 19 defect structures with PBEsol, and then, with r²SCAN, the best at each charge that the defect held. A relaxation stops, often at its first step in the second functional, once it is predicted to gain under 4 meV more in the first or 8 meV in the second, and that gain is counted. One that runs out of steps may have up to 50 meV left. The size correction (after Kumagai and Oba) uses a static permittivity of 14.4.", "VASP then ran HSE06 on four of the defect's structures and on the perfect cell, with the atoms held. Those are the states that were stable in r²SCAN or might become so, with any other spin that lay lowest in PBEsol but that neither of the two could hold, and the hybrid hasn't tested any other charge. The valence-band top is the perfect cell's highest level, moved by r²SCAN's step from its k-point to the true top, and the gap of 4.1 eV is HSE06's by our DFT code. These values leave out spin–orbit coupling, which hardly changes the ground state's gap.", "As the Fermi level rises through the gap, the defect's charge goes from +1 to 0. (+1/0) lies 3.27 eV above the valence-band top and 0.87 eV below the conduction-band bottom. No negative state was found to be stable in the gap (though −1 misses by under 0.01 eV).", "Counting from the valence-band top, the study from r²SCAN's energies, in the same gap, has (+1/0) at 3.33 eV; (0/−1) unsettled at 3.66 eV. That study's energy at a charge of 0 isn't plain r²SCAN's, whose self-interaction tends to spread a carrier. The trapped electron's energy is taken from its orbital, as calculated in the same structure without that carrier. Not all of that study's levels are settled.", "At a charge of +1, it has 6 O at 1.99 Å, where Hf had 6 O at 2.06 Å. At a charge of 0, with one unpaired electron and 68% of the atoms' spin on one V, it has 6 O at 1.87 to 2.08 Å, where Hf had 6 O at 2.06 Å.", "At a charge of 0, HSE06 leaves a force of 1.8 eV/Å, net of any in the perfect cell, on an atom, so that state might gain up to some tenths of an eV by relaxing. With self-interaction taken out, the study in r²SCAN traps an electron 0.81 eV from the conduction-band bottom, at a charge of 0. Methods can differ by half an eV or more on such a carrier, even on one structure."]}, "run_times": {"this_property": ["Our DFT code, HSE06 single point with band energies (40 atoms, 3×3×3 k-mesh, bands at 1 k-point): 2.8 min on 32 vCPUs (AMD EPYC).", "Our DFT code, r²SCAN single point with band energies (40 atoms, 32 k-points, bands at 4 k-points): 17 s on 4 vCPUs (AMD EPYC 9R45).", "Our DFT code, r²SCAN DFPT Γ-point phonons, permittivity and Born charges with their ground state (40 atoms, 3×3×3 k-mesh, further k-points of its own for the field's response): 12 min on 4 vCPUs (Intel Xeon Platinum 8259CL).", "pydefect, finite-size charge corrections, 29 runs: 2 to 3 s each on 4 vCPUs (AMD EPYC), summing to 59 s.", "Its runs, timed or not, include those on the perfect crystal, and the semilocal search for the defect's structures."]}}